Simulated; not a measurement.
{"formula": "RbNa2AgF8", "space_group": "P-1", "property": "orbital make-up of the electronic states", "method": {"name": "r²SCAN, with Löwdin's projections of the states", "program": "our DFT code", "known_error": "In our tests on 61 crystals, our DFT code and VASP agreed within 0.05 eV on a centre and 1 point on a share nine times in ten, but another choice of orbitals often changes a share by 10 to 60% of itself, and typically moves a centre by 0.1 eV, or by 0.3 for an early metal's d and 0.7 for a metal's p."}, "notes": ["Our DFT code projects the states on free atoms' orbitals, made orthogonal by Löwdin's method, and our own script averages over energy, so counts and shares are approximate.", "A shell's centre is the mean energy of the middle 80% of its filled states, over all its element's atoms, and its marks are the means around their 10% and 90% points. Its count includes its share of the bonds, so a formally empty shell has one too.", "What a shell has below the lowest energy that is counted, as in the 2s bands of N, O and F, is left out, so its count can be short.", "Energies are from the valence-band top, and states are counted down to −12 eV, or −17 for Rb 4p. A shell may have gaps between its marks, so its centre is a mean and needn't be a level. Weight in a distant band can pull a mark far out, and the centre too.", "The shares of the highest filled and the lowest empty state are means over any states that are degenerate with them. Those within 0.3 eV can differ, since a flatter band nearby can outweigh that state.", "The rest of the states lies in shells that aren't named, such as most elements' outer s, or in no orbital, as between the atoms. Most metals' empty p shells aren't projected on, so their neighbours' counts and shares take in part of that weight.", "These states are calculated without spin–orbit coupling, which would split Rb 4p.", "The remaining notes are on the crystal's structure and ground state.", "r²SCAN can choose the wrong magnetic order, or give one to a crystal that really has none."], "caution": "The crystal's structure or ground state is in some doubt; see the notes after the results.", "values": {"filled_shells": {"Rb 4p": {"electrons_per_atom": 6.0, "centre_eV": -7.45, "lower_mark_eV": -7.5, "upper_mark_eV": -7.0}, "Ag 4d": {"electrons_per_atom": 8.6, "centre_eV": -4.79, "lower_mark_eV": -6.5, "upper_mark_eV": -1.3}, "F 2p": {"electrons_per_atom": 5.6, "centre_eV": -2.3, "lower_mark_eV": -4.6, "upper_mark_eV": -1.2}}, "shares_within_0.3_eV_of_the_valence_band_top_percent": {"F 2p": 65, "Ag 4d": 33, "the rest": 2}, "shares_within_0.3_eV_of_the_conduction_band_bottom_percent": {"F 2p": 58, "Ag 4d": 39, "the rest": 3}, "shares_of_the_highest_filled_state_percent": {"F 2p": 65, "Ag 4d": 33, "the rest": 2}, "shares_of_the_lowest_empty_state_percent": {"F 2p": 57, "Ag 4d": 39, "the rest": 3}}, "structure": {"cell": {"a": 4.961, "b": 4.856, "c": 7.731, "alpha": 95.36, "beta": 95.66, "gamma": 91.69}, "sites": [["Rb", "1a", 0, 0, 0], ["Na", "2i", 0.4662, 0.4772, 0.723], ["Ag", "1b", 0, 0, 0.5], ["F", "2i", 0.1553, 0.7821, 0.3178], ["F", "2i", 0.2345, 0.3095, 0.4653], ["F", "2i", 0.3038, 0.4972, 0.9988], ["F", "2i", 0.2906, 0.9086, 0.7029]], "relaxed_in": "r²SCAN", "starting_structure": "a calculated one from the Alexandria database"}, "ground_state": {"method": "r²SCAN", "program": "our DFT code", "energy_above_hull_meV_per_atom": 52, "magnetic_order": "antiferromagnetic"}, "notes_on_the_results": {"notes": ["The highest energy at which Rb 4p holds most of the states is −7.32 eV, and the next band begins 0.45 eV above that.", "The remaining notes are on the crystal's structure and ground state.", "Started from a learned potential's guess instead, DFT relaxes the crystal into another form, with space group P-1 and 14.66 Å³ per atom, which is 10 meV per atom lower, and which the energy above the hull doesn't count.", "Without a U, the gap in r²SCAN of a compound with moments on an open d shell can be several times too narrow."]}, "run_times": {"this_property": ["Our DFT code, r²SCAN single point with density of states (24 atoms, 80 k-points, 8×8×8 k-mesh for the density of states, spin-polarised): 6.1 min on 16 vCPUs (Intel Xeon)."]}}